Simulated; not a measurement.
{"formula": "NaBePO4", "space_group": "P2_1/c", "property": "relaxed structure and ground state", "method": {"name": "r²SCAN+D4", "program": "dft", "in_general": "The crystal is relaxed with density functional theory in a plane-wave PAW code, using r²SCAN+D4, with spin. That is r²SCAN, a meta-GGA functional, with the D4 correction for dispersion forces. DFT starts from a learned potential's guess (PET-MAD or PET-OMat) where that lies near the starting structure, and from the starting structure too where the guess goes far. A few collinear magnetic orders are tried wherever a moment survives, and the relaxation keeps the starting symmetry unless such an order lowers it. All this is at 0 K, for perfectly ordered crystals, without zero-point energy, spin–orbit coupling or a Hubbard U. D4 adds an attraction between pairs of atoms, whose strength goes by their elements, their numbers of neighbours and their estimated charges, and a term for triples. For many elements the pairs' strength can change abruptly with the number of neighbours, which put steps of up to 40 meV per atom in the energies of their measured crystals as we scaled the cells. Such steps turned up with Be, Na, Mg, K, Ca, Cr, Mn, Fe, Co, Ni, Rb, Sr, Tc, Ru, Pd, In, Sn, Cs, Ba, Eu, Re, Os, Tl and Pb, though seldom with some of them. Smaller ones, of up to about 7 meV per atom, also turned up with some of the other elements, most often Mo and W."}, "notes": ["The dispersion term of r²SCAN+D4 can change abruptly with an atom's number of neighbours. As we scaled measured crystals' cells, this put steps of up to 23 meV per atom in the energies of some with Be, and of up to 18 meV per atom in the energies of some with Na. We didn't check this crystal or its elements' references for such a step. One could make its cell and energy wrong."], "structure": {"cell": {"a": 8.088, "b": 7.749, "c": 16.262, "beta": 119.77}, "sites": [["Na", "4e", 0.0031, 0.0034, 0.2495], ["Na", "4e", 0.2972, 0.035, 0.0683], ["Na", "4e", 0.3563, 0.0317, 0.5889], ["Be", "4e", 0.0185, 0.1675, 0.4197], ["Be", "4e", 0.3189, 0.1668, 0.2403], ["Be", "4e", 0.3424, 0.6668, 0.409], ["P", "4e", 0.0265, 0.7107, 0.9187], ["P", "4e", 0.3164, 0.7157, 0.7366], ["P", "4e", 0.3404, 0.213, 0.9084], ["O", "4e", 0.0714, 0.2482, 0.5226], ["O", "4e", 0.1058, 0.5264, 0.9369], ["O", "4e", 0.1184, 0.2308, 0.6871], ["O", "4e", 0.1264, 0.2235, 0.8754], ["O", "4e", 0.1931, 0.6632, 0.4479], ["O", "4e", 0.2092, 0.6606, 0.1526], ["O", "4e", 0.2467, 0.7348, 0.8086], ["O", "4e", 0.2734, 0.53, 0.6987], ["O", "4e", 0.3865, 0.0299, 0.8901], ["O", "4e", 0.3925, 0.1597, 0.3526], ["O", "4e", 0.4547, 0.2451, 0.5151], ["O", "4e", 0.4685, 0.2492, 0.2126]], "relaxed_in": "r²SCAN+D4", "starting_structure": "a measured one from the Crystallography Open Database", "before_relaxation": {"space_group": "P2_1/c", "cell": {"a": 8.178, "b": 7.818, "c": 16.312, "beta": 120.09}, "sites": [["Na", "4e", 0.0022, 0.0046, 0.2499], ["Na", "4e", 0.2945, 0.0305, 0.0682], ["Na", "4e", 0.3573, 0.0288, 0.5881], ["Be", "4e", 0.0199, 0.1693, 0.419], ["Be", "4e", 0.3191, 0.1699, 0.2411], ["Be", "4e", 0.3419, 0.671, 0.409], ["P", "4e", 0.0256, 0.7098, 0.9187], ["P", "4e", 0.3178, 0.7142, 0.7372], ["P", "4e", 0.3395, 0.2113, 0.9084], ["O", "4e", 0.0699, 0.248, 0.5223], ["O", "4e", 0.1021, 0.5276, 0.9358], ["O", "4e", 0.1193, 0.2314, 0.6855], ["O", "4e", 0.1279, 0.223, 0.8762], ["O", "4e", 0.1922, 0.6674, 0.4473], ["O", "4e", 0.2092, 0.6652, 0.1542], ["O", "4e", 0.2505, 0.7322, 0.8094], ["O", "4e", 0.2775, 0.5298, 0.7006], ["O", "4e", 0.3836, 0.0299, 0.8904], ["O", "4e", 0.3921, 0.1645, 0.353], ["O", "4e", 0.4534, 0.2466, 0.5134], ["O", "4e", 0.4707, 0.2499, 0.2137]]}}, "values": {"volume_Å3_per_atom": 10.53, "density_g_per_cm3": 2.86, "formation_energy_eV_per_atom": -2.705, "band_gap_eV": 6.62, "least_direct_gap_eV": 6.62, "magnetic_order": "none"}, "measured": ["The calculation began from the structure of COD 9009570 (Tschermaks Mineralogische und Petrographische Mitteilungen 20 1 1973)."], "notes_on_the_results": {"notes": ["Relaxed NaBePO₄: space group P2_1/c, 84 atoms in the primitive cell, 10.53 Å³ per atom, 2.86 g/cm³", "Neighbours: Na1 has 12 O at 2.49 to 3.11 Å and 3 Be (1 at 2.92, 1 at 2.98 and 1 at 2.99 Å) [distorted NaO₁₂ icosahedron]. Na2 and Na3 have 6 O at 2.28 to 2.64 Å [more O from 3.09 Å]. Be1, Be2 and Be3 have 4 O at 1.61 to 1.63 Å [BeO₄ tetrahedron, angles 106 to 115°]. P1, P2 and P3 have 4 O at 1.53 to 1.54 Å. O1, O2, O8 and O9 have 1 P at 1.53 to 1.54 Å, 1 Be at 1.62 to 1.63 Å and 2 Na (1 at 2.28 to 2.35 and 1 at 2.61 to 2.84 Å). O3, O4, O7, O11 and O12 have 1 P at 1.53 to 1.54 Å, 1 Be at 1.61 to 1.63 Å and 2 Na at 2.40 to 2.76 Å. O5, O6 and O10 have 1 P at 1.54 Å, 1 Be at 1.62 Å and 2 Na (1 at 2.29 to 2.44 and 1 at 2.99 to 3.11 Å). The shortest Na–Be distance is 2.90 Å, Na–P 3.10 Å, Na–Na 3.38 Å and Be–Be 3.80 Å.", "Formation energy: −2.705 eV per atom, from bcc Na (space group Im-3m), hcp Be (space group P6_3/mmc), black P (space group Cmce; measured enthalpies usually start from red P or else from white P, which lies higher) and O₂ molecules.", "Magnetism: no moments survive from a start with parallel spins.", "Band gap (r²SCAN+D4): 6.62 eV, direct, at Γ."]}, "run_times": {"this_calculation": ["The learned potential PET-MAD, first guess at the structure, which DFT may not use (84 atoms): 14 s on 4 vCPUs (Intel Xeon).", "r²SCAN+D4 single point, 2 runs (84 atoms): 19 s (12 k-points, spin-polarised) and 24 s (48 k-points) on 16 vCPUs (AMD EPYC).", "r²SCAN+D4 relaxation (84 atoms, 12 k-points, 6 steps): 41 s on 16 vCPUs (Intel Xeon).", "r²SCAN+D4 single point with band energies, 2 runs (84 atoms, 12 k-points): 13 s (bands at 5 k-points) and 26 s (bands at 26 k-points) on 16 vCPUs (AMD EPYC).", "Together these used 34 vCPU-minutes."]}}